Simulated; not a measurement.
{"fragment": "Ru(dmpd)2", "formula": "RuC14H22", "covered_by": "H*, 16 in the cell, or 10.1 a nm²", "abbreviations": {"dmpd": "2,4-dimethylpentadienyl, C7H11"}, "face": "Ru(0001)", "about": "Part of a network of reactions for the thermal atomic layer deposition of Ru on itself. The slab was cut from the crystal at rev-vdW-DF2's lattice (a = 2.711, c = 4.276 Å), and is 6.4 Å thick, with its lowest 50% of atoms held. In rev-vdW-DF2's tests of this slab with Cl, CO and an adatom, a finer k-mesh than the energies' moved an energy of adsorption by up to 0.01 eV (0.5%), a wider cell (where the site was the same) by 0.01 eV (0.6%), and more held layers by 0.07 eV (3.3%), where the percentages are of those energies' mean size.", "method": "Plane-wave PAW DFT in our DFT code. rev-vdW-DF2 made the structures and vibrations, from starts that learned potentials proposed, and r²SCAN+rVV10, optB88-vdW and RPBE are single points on those structures. optB88-vdW is close kin to rev-vdW-DF2, so their agreement shows little. RPBE has no dispersion, so it binds large fragments too weakly, to the slab and to each other. A star marks what is adsorbed. Energies are electronic, with no zero-point energy unless they say so. PET-MAD ran with D3 dispersion. The slab is Ru100, with its lowest 50 atoms held, in a cell of 1.59 nm² by 27.5 Å, with a dipole correction. Its k-mesh is 2×2 shifted for structures and 3×3 shifted for energies, which are extrapolated from a Gaussian smearing of 0.2 eV. Each energy had a search for lower electronic states. rev-vdW-DF2's also tested for a magnet, and the other methods have spin only where it found one. In a bond or a structure the slab's atoms are marked (s) and the layer's (l), and z is from the slab's highest atom under the layer alone. Atoms count as bonded within 1.22 times the sum of their covalent radii plus 0.1 Å, and hollows of different stacking aren't told apart. Wavenumbers are with the slab held still, so by the reduced mass the stretch of a bond to one of its atoms is too low, by up to about half where that atom is much the lighter. The layer is held still too, so the stretch of a heavy atom's bond to one of its light atoms can be several times too low. The layer's copies are spectators, and whatever the equation names is added to them. Every structure has that same count, which stay whole on the slab but are arranged anew, and its energy is taken against the layer alone, as its own search arranged it, which needn't be the lowest way. What is added can squeeze the spectators into the rest of a small cell, which can cost more than on a wide face at this coverage. Only a metal atom that is added, bare or in a complex, may bond to spectators, and not if one of its ligands is their like. Any other bond to one counts as another species, and so as another step. Whether such a layer would form, or last at a process's temperature, isn't tested here.", "the_layer_alone_in_rev-vdW-DF2": {"copies_by_their_bonds": {"H to 3 Ru": 16}}, "known_errors": ["Against 9 binding energies of H, O and small molecules on Ru, Rh and Ir, derived from measurements, the mean absolute error was 0.33 eV (29% of the mean size) in rev-vdW-DF2, 0.49 (43%) in r²SCAN+rVV10, 0.33 (29%) in optB88-vdW and 0.29 (25%) in RPBE. In rev-vdW-DF2, all of them were too strong. RPBE's error is mostly that of NH₃ and two alkanes, which it binds too weakly or not at all. In rev-vdW-DF2, 7 differences between them of over 0.2 eV (0.61 on average) were 25% off, and 100% had the right sign. So rev-vdW-DF2 missed our pass mark (0.2 eV and 25%, with differences under 50% off and 85% right in sign). Trends between faces are barely tested. No measured case had a halogen, a precursor or a large ligand, or was on Mo or a compound.", "In all 26 whole reactions that were checked against tabulated enthalpies (of metal halides, carbonyls and RuO₄), all four methods put the way from the gaseous precursor to the film too far uphill, by a mean 1.6 to 1.9 eV a molecule (47% to 57% of the mean size). Their spread doesn't show this error, and how it's shared among the steps is unknown.", "That check is of clean faces. Among spectators only two values were checked, water's binding among O on Ru and CO's barrier to burning among O on Rh (with 0.44 of a layer, against the measured 0.5), and the mean absolute error was 0.18 eV (20% of the mean size) in rev-vdW-DF2, 0.33 (37%) in r²SCAN+rVV10, 0.18 (21%) in optB88-vdW and 0.27 (30%) in RPBE. These are too few for a pass.", "A lower arrangement may exist. A fragment that is no step's reactant has seldom had such a start.", "Of 161 random states and tops on covered faces, a search twice as long from another seed found one lower by over 0.1 eV for 29 (18%), by 1.12 eV at most, and only a higher one for 25. It found one for 1 of the 2 that had none.", "In 14 random cases with no spin in the narrower cells, VASP's r²SCAN+rVV10 gave the saddles' heights over their two ends within 0.008 eV of this program's on average (1.0% of their mean size), and 0.04 eV at worst."], "search": "The learned potential PET-MAD relaxed 56 starts, and then 48 changes to the lowest. The starts brought the free molecule down onto the layer or into a hole in it, or took its poses from the clean face, so a lower form may lie behind a barrier. One more had DFT's state on the clean face, held while the spectators settled. Another learned potential relaxed the lowest again. DFT relaxed 7 of the proposed structures.", "reaction": "Ru(dmpd)2(g) → Ru(dmpd)2*", "its_energy_eV": {"covered": {"rev-vdW-DF2": -1.15, "r²SCAN+rVV10": -1.61, "optB88-vdW": -1.17, "RPBE": 1.24, "range": "2.85 eV, 221% of their mean size (0.46 eV without RPBE)", "signs": "differ, but only by RPBE's"}, "clean": {"rev-vdW-DF2": -1.45, "r²SCAN+rVV10": -1.95, "optB88-vdW": -1.42, "RPBE": 0.96}}, "rise_from_the_clean_face_eV": {"rev-vdW-DF2": 0.3, "r²SCAN+rVV10": 0.35, "optB88-vdW": 0.25, "RPBE": 0.28, "range": "0.10 eV, 34% of their mean size (0.10 eV without RPBE)", "signs": "agree"}, "in_rev-vdW-DF2": {"bonded": "C to 1 Ru; C to 3 Ru", "bonded_on_the_clean_face": "C to 1 Ru (×2); C to 3 Ru", "bonds_to_the_slab_Å": {"C30–Ru(s)": [2.3], "C31–Ru(s)": [2.19, 2.47, 2.47]}, "own_bonds_Å": {"Ru1–C2": 2.19, "Ru1–C5": 2.18, "C2–C5": 1.43, "C5–C6": 1.51, "Ru1–C10": 2.21, "C5–C10": 1.44, "Ru1–C12": 2.17, "C10–C12": 1.42, "Ru1–C13": 2.11, "C12–C13": 1.45, "C12–C16": 1.51, "Ru1–C20": 2.21, "Ru1–C23": 2.22, "C20–C23": 1.42, "C23–C24": 1.5, "Ru1–C28": 2.21, "C23–C28": 1.42, "Ru1–C30": 2.5, "C28–C30": 1.46, "C30–C31": 1.49, "C31–H32": 1.14, "C30–C34": 1.52}, "bader_charge_e": -0.05, "bader_charges_e": {"Ru1": 0.69, "C2": -0.11, "C5": -0.08, "C6": 0.03, "C10": -0.11, "C12": -0.06, "C13": -0.1, "C16": 0.03, "C20": -0.25, "C23": -0.04, "C24": 0.03, "C28": -0.11, "C30": -0.11, "C31": -0.3, "C34": 0.01}, "work_function_eV": {"the_layer_alone": 5.28, "with_it": 4.06}, "wavenumbers_cm-1": "30 39 47 65 69 94 108 132 145 150 169 179 184 189 215 233 238 258 265 285 304 327 335 364 379 392 407 409 427 434 446 466 519 527 542 565 591 701 754 772 797 817 838 845 852 860 874 907 911 923 935 962 967 975 979 987 992 1011 1012 1016 1022 1046 1067 1125 1180 1221 1259 1265 1284 1325 1338 1343 1357 1359 1361 1367 1390 1395 1420 1426 1427 1428 1435 1435 1443 1448 1464 1471 1483 2489 2639 2713 2796 2928 2932 2932 2934 2985 2990 2994 2994 3001 3016 3019 3023 3029 3034 3044 3072 3080 3113", "to_the_nearest_spectators_Å": ["H21–H(l) 2.37", "H26–H(l) 2.47", "H26–H(l) 2.76"], "structure_Å": "Ru1 0.00 0.00 3.94; C2 1.29 -0.07 5.71; H3 0.70 0.23 6.57; H4 2.28 0.38 5.69; C5 1.20 -1.37 5.13; C6 2.45 -2.07 4.64; H7 3.25 -1.36 4.41; H8 2.83 -2.73 5.44; H9 2.26 -2.70 3.76; C10 -0.05 -2.02 4.83; H11 0.02 -2.96 4.28; C12 -1.35 -1.43 4.87; C13 -1.49 -0.10 5.42; H14 -1.14 0.13 6.43; H15 -2.45 0.39 5.19; C16 -2.50 -2.15 4.23; H17 -2.17 -2.87 3.46; H18 -3.07 -2.70 4.99; H19 -3.20 -1.44 3.75; C20 -1.46 0.84 2.50; H21 -1.10 0.09 1.76; H22 -2.53 0.81 2.72; C23 -0.68 1.91 3.04; C24 -1.37 3.05 3.75; H25 -2.29 2.71 4.24; H26 -1.65 3.82 3.01; H27 -0.71 3.51 4.50; C28 0.73 1.87 3.00; H29 1.24 2.69 3.52; C30 1.65 0.96 2.32; C31 1.37 -0.39 1.76; H32 0.42 -0.95 2.06; H33 2.24 -1.08 1.98; C34 3.09 1.19 2.77; H35 3.81 0.57 2.18; H36 3.23 0.90 3.82; H37 3.38 2.25 2.66; Ru(s) 1.38 0.98 0.04; Ru(s) 0.02 -1.38 -0.06; Ru(s) 2.71 -1.39 -0.06; H(l) -1.36 -2.14 1.01; H(l) -2.71 4.87 1.03; H(l) -0.01 4.86 1.05"}, "run_times": ["a search for a fragment's layers with the learned potential PET-MAD (138 atoms): 2,236 s on 16 vCPUs (AMD EPYC).", "anneals by molecular dynamics, and relaxations with a learned potential, and not DFT (116 atoms): 110 s on one shared H100.", "relaxations with a learned potential, and not DFT, 2 runs (116 to 153 atoms): 1 to 2 s each on one shared H100.", "rev-vdW-DF2 relaxation of a slab in our DFT code, 12 runs (116 to 153 atoms): 65 to 2,959 s each on 16 vCPUs (AMD EPYC, Intel Xeon).", "rev-vdW-DF2 single point on a slab in our DFT code, with a search for lower electronic states, 4 runs (116 to 153 atoms): 39 to 886 s each on 16 vCPUs (AMD EPYC).", "a search for a fragment's poses with the learned potential PET-MAD (137 atoms): 585 s on 16 vCPUs (AMD EPYC).", "a search for a fragment's poses among spectators with the learned potential PET-MAD (153 atoms): 781 s on 16 vCPUs (Intel Xeon).", "a search for spectators' places around a held fragment with the learned potential PET-MAD (153 atoms): 136 s on 16 vCPUs (AMD EPYC).", "r²SCAN+rVV10 single point on a slab in our DFT code, with a search for lower electronic states, 2 runs (116 to 153 atoms): 326 to 563 s each on 16 vCPUs (AMD EPYC).", "optB88-vdW single point on a slab in our DFT code, with a search for lower electronic states, 2 runs (116 to 153 atoms): 128 to 215 s each on 16 vCPUs (AMD EPYC, Intel Xeon).", "RPBE single point on a slab in our DFT code, with a search for lower electronic states, 2 runs (116 to 153 atoms): 71 to 106 s each on 16 vCPUs (AMD EPYC).", "rev-vdW-DF2 force constants of an adsorbate by finite differences in our DFT code, 7 runs (153 atoms): 1,061 to 2,104 s each on 16 vCPUs (AMD EPYC, Intel Xeon)."]}